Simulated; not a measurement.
{"series": "on amorphous SiO₂ with 4.1 OH per nm²: first M(C₅H₅)₃ binds at O–H and loses Cp as CpH; and in this step the grafted group loses Cp as CpH to another O–H", "what_changes": "the central atom M", "about": "These values are gathered from the members' own records, and the series may have further members that aren't given here. A pair of members is compared in the methods that have both. The methods disagree on it if two put it in opposite orders, each by more than any stated margin, and it's otherwise too close to tell if one is within that margin. Signs are counted likewise. A percentage is null where the mean size is within the margin. Agreement between methods doesn't show that they're right.", "quantities": [{"quantity": "the barrier from the lowest earlier minimum on the surface to the saddle, in eV", "methods_and_checks": [{"for": ["La"], "about": "Plane-wave PAW DFT on slabs in VASP 6.6.1, with no zero-point terms. A learned potential proposed the structures, r²SCAN+rVV10 converged them, and any other method is a single point on those. This sort of step missed our check against measurements. Against 4 measured apparent activation energies, of silanes with silica's OH and of water with Al–CH₃, with zero-point terms added, r²SCAN+rVV10 was off by 0.27 eV on average (31% of their mean size), and too low in 2. On the same structures the error was 0.26 eV (30%) in HSE06-D3(BJ), 0.28 eV (33%) in rev-vdW-DF2, 0.48 eV (56%) in RPBE. Of 5 differences over 0.3 eV between those cases, r²SCAN+rVV10 had the right sign in 3, and was off by 0.45 eV (55%) on average. One reference was measured in supercritical CO₂, and one is our slope through two measured rates. No barrier of a metal precursor, or on a nitride, was checked. As a rough test of energies, one molecule's ligand exchanges in r²SCAN+rVV10 released this share of a whole cycle's measured heat, which includes the film's condensation: 72% for Al₂O₃. These checks, and any counts of repeated searches, are from calculations in our DFT code, another code. On our DFT code's structures for 81 cases, VASP's barriers and energies differed from that code's by a mean 0.016 eV in r²SCAN+rVV10 (1.4% of their mean size), by 0.009 eV or less in HSE06-D3(BJ) and RPBE (under 1%), and by 0.031 eV in rev-vdW-DF2 (3%). In the 38 quickest of 64 cases that were repeated whole, r²SCAN+rVV10's values differed by a median 0.013 eV (1%). But three of those searches ended with another path or site, and had values up to fourfold, or 1.5 eV, apart. RPBE has no dispersion term, so can put a state that dispersion binds, as it does a large adsorbed molecule, far too high. The methods' agreement is therefore also counted without it."}, {"for": ["Sc", "Y"], "about": "Plane-wave PAW DFT on slabs in VASP 6.6.1, with no zero-point terms. A learned potential proposed the structures, r²SCAN+rVV10 converged them, and any other method is a single point on those. This sort of step missed our check against measurements. Against 4 measured apparent activation energies, of silanes with silica's OH and of water with Al–CH₃, with zero-point terms added, r²SCAN+rVV10 was off by 0.27 eV on average (31% of their mean size), and too low in 2. On the same structures the error was 0.26 eV (30%) in HSE06-D3(BJ), 0.28 eV (33%) in rev-vdW-DF2, 0.48 eV (56%) in RPBE. Of 5 differences over 0.3 eV between those cases, r²SCAN+rVV10 had the right sign in 3, and was off by 0.45 eV (55%) on average. One reference was measured in supercritical CO₂, and one is our slope through two measured rates. No barrier of a metal precursor, or on a nitride, was checked. As a rough test of energies, one molecule's ligand exchanges in r²SCAN+rVV10 released this share of a whole cycle's measured heat, which includes the film's condensation: 72% for Al₂O₃. These checks, and any counts of repeated searches, are from calculations in our DFT code, another code. On our DFT code's structures for 81 cases, VASP's barriers and energies differed from that code's by a mean 0.016 eV in r²SCAN+rVV10 (1.4% of their mean size), by 0.009 eV or less in HSE06-D3(BJ) and RPBE (under 1%), and by 0.031 eV in rev-vdW-DF2 (3%). In the 38 quickest of 64 cases that were repeated whole, r²SCAN+rVV10's values differed by a median 0.013 eV (1%). But three of those searches ended with another path or site, and had values up to fourfold, or 1.5 eV, apart. RPBE has no dispersion term, so can put a state that dispersion binds, as it does a large adsorbed molecule, far too high. The methods' agreement is therefore also counted without it. A value “on a cluster” is a hybrid's on the slab, corrected to the named method on a cluster that is cut from it, and so isn't independent of that hybrid's."}], "members": [{"member": "La", "note": "Its own record lists a doubt. Its first exchange was kept to paired silanols, and so may be at another site than that exchange's own record has. Its path starts with a bond already parted, so its barrier may be only a later part's. It lies at whichever site of one amorphous patch its own search chose, so a difference from another member can be that of their sites.", "r²SCAN+rVV10": 0.8, "HSE06-D3(BJ)": 0.89, "rev-vdW-DF2": 0.77, "RPBE": 0.73}, {"member": "Sc", "note": "Its first exchange was kept to paired silanols, and so may be at another site than that exchange's own record has. It lies at whichever site of one amorphous patch its own search chose, so a difference from another member can be that of their sites.", "r²SCAN+rVV10": 0.71, "HSE06-D3(BJ)": 0.82, "rev-vdW-DF2": 0.64, "RPBE": 0.79, "ωB97M-V on a cluster": 0.97}, {"member": "Y", "note": "Its first exchange was kept to paired silanols, and so may be at another site than that exchange's own record has. It lies at whichever site of one amorphous patch its own search chose, so a difference from another member can be that of their sites.", "r²SCAN+rVV10": 0.7, "HSE06-D3(BJ)": 0.84, "rev-vdW-DF2": 0.63, "RPBE": 0.76, "ωB97M-V on a cluster": 0.98}], "agreement": {"margin": 0.03, "all methods but RPBE and ωB97M-V on a cluster": {"on_each_member's_sign": {"agree": 3, "disagree": 0}, "on_each_pair's_order": {"agree": 2, "disagree": 0, "too_close_to_tell": 1}}, "all methods": {"on_each_member's_sign": {"agree": 3, "disagree": 0}, "on_each_pair's_order": {"agree": 0, "disagree": 1, "too_close_to_tell": 2}}, "HSE06-D3(BJ) against r²SCAN+rVV10": {"on_each_member's_sign": {"agree": 3, "disagree": 0}, "on_each_pair's_order": {"agree": 2, "disagree": 0, "too_close_to_tell": 1}, "mean_difference": 0.113, "mean_absolute_difference_as_percent_of_the_mean_size": 15.4, "mean_absolute_difference_in_changes_between_members_as_percent_of_their_mean_size": 50.0}, "rev-vdW-DF2 against r²SCAN+rVV10": {"on_each_member's_sign": {"agree": 3, "disagree": 0}, "on_each_pair's_order": {"agree": 2, "disagree": 0, "too_close_to_tell": 1}, "mean_difference": -0.0567, "mean_absolute_difference_as_percent_of_the_mean_size": 7.7, "mean_absolute_difference_in_changes_between_members_as_percent_of_their_mean_size": 40.0}, "RPBE against r²SCAN+rVV10": {"on_each_member's_sign": {"agree": 3, "disagree": 0}, "on_each_pair's_order": {"agree": 0, "disagree": 1, "too_close_to_tell": 2}, "mean_difference": 0.0233, "mean_absolute_difference_as_percent_of_the_mean_size": 9.5, "mean_absolute_difference_in_changes_between_members_as_percent_of_their_mean_size": 150.0}, "ωB97M-V on a cluster against r²SCAN+rVV10": {"on_each_member's_sign": {"agree": 2, "disagree": 0}, "on_each_pair's_order": {"agree": 0, "disagree": 0, "too_close_to_tell": 1}, "mean_difference": 0.27, "mean_absolute_difference_as_percent_of_the_mean_size": 38.3, "mean_absolute_difference_in_changes_between_members_as_percent_of_their_mean_size": null}}}, {"quantity": "the largest rise on the whole way from the reactants to the products, any desorption included, in eV", "methods_and_checks": [{"for": ["La"], "about": "Plane-wave PAW DFT on slabs in VASP 6.6.1, with no zero-point terms. A learned potential proposed the structures, r²SCAN+rVV10 converged them, and any other method is a single point on those. This sort of step missed our check against measurements. Against 4 measured apparent activation energies, of silanes with silica's OH and of water with Al–CH₃, with zero-point terms added, r²SCAN+rVV10 was off by 0.27 eV on average (31% of their mean size), and too low in 2. On the same structures the error was 0.26 eV (30%) in HSE06-D3(BJ), 0.28 eV (33%) in rev-vdW-DF2, 0.48 eV (56%) in RPBE. Of 5 differences over 0.3 eV between those cases, r²SCAN+rVV10 had the right sign in 3, and was off by 0.45 eV (55%) on average. One reference was measured in supercritical CO₂, and one is our slope through two measured rates. No barrier of a metal precursor, or on a nitride, was checked. As a rough test of energies, one molecule's ligand exchanges in r²SCAN+rVV10 released this share of a whole cycle's measured heat, which includes the film's condensation: 72% for Al₂O₃. These checks, and any counts of repeated searches, are from calculations in our DFT code, another code. On our DFT code's structures for 81 cases, VASP's barriers and energies differed from that code's by a mean 0.016 eV in r²SCAN+rVV10 (1.4% of their mean size), by 0.009 eV or less in HSE06-D3(BJ) and RPBE (under 1%), and by 0.031 eV in rev-vdW-DF2 (3%). In the 38 quickest of 64 cases that were repeated whole, r²SCAN+rVV10's values differed by a median 0.013 eV (1%). But three of those searches ended with another path or site, and had values up to fourfold, or 1.5 eV, apart. RPBE has no dispersion term, so can put a state that dispersion binds, as it does a large adsorbed molecule, far too high. The methods' agreement is therefore also counted without it."}, {"for": ["Sc", "Y"], "about": "Plane-wave PAW DFT on slabs in VASP 6.6.1, with no zero-point terms. A learned potential proposed the structures, r²SCAN+rVV10 converged them, and any other method is a single point on those. This sort of step missed our check against measurements. Against 4 measured apparent activation energies, of silanes with silica's OH and of water with Al–CH₃, with zero-point terms added, r²SCAN+rVV10 was off by 0.27 eV on average (31% of their mean size), and too low in 2. On the same structures the error was 0.26 eV (30%) in HSE06-D3(BJ), 0.28 eV (33%) in rev-vdW-DF2, 0.48 eV (56%) in RPBE. Of 5 differences over 0.3 eV between those cases, r²SCAN+rVV10 had the right sign in 3, and was off by 0.45 eV (55%) on average. One reference was measured in supercritical CO₂, and one is our slope through two measured rates. No barrier of a metal precursor, or on a nitride, was checked. As a rough test of energies, one molecule's ligand exchanges in r²SCAN+rVV10 released this share of a whole cycle's measured heat, which includes the film's condensation: 72% for Al₂O₃. These checks, and any counts of repeated searches, are from calculations in our DFT code, another code. On our DFT code's structures for 81 cases, VASP's barriers and energies differed from that code's by a mean 0.016 eV in r²SCAN+rVV10 (1.4% of their mean size), by 0.009 eV or less in HSE06-D3(BJ) and RPBE (under 1%), and by 0.031 eV in rev-vdW-DF2 (3%). In the 38 quickest of 64 cases that were repeated whole, r²SCAN+rVV10's values differed by a median 0.013 eV (1%). But three of those searches ended with another path or site, and had values up to fourfold, or 1.5 eV, apart. RPBE has no dispersion term, so can put a state that dispersion binds, as it does a large adsorbed molecule, far too high. The methods' agreement is therefore also counted without it. A value “on a cluster” is a hybrid's on the slab, corrected to the named method on a cluster that is cut from it, and so isn't independent of that hybrid's."}], "members": [{"member": "La", "note": "Its own record lists a doubt. Its first exchange was kept to paired silanols, and so may be at another site than that exchange's own record has. Its path starts with a bond already parted, so its barrier may be only a later part's. It lies at whichever site of one amorphous patch its own search chose, so a difference from another member can be that of their sites.", "r²SCAN+rVV10": 0.85, "HSE06-D3(BJ)": 0.89, "rev-vdW-DF2": 0.78, "RPBE": 0.73}, {"member": "Sc", "note": "Its first exchange was kept to paired silanols, and so may be at another site than that exchange's own record has. It lies at whichever site of one amorphous patch its own search chose, so a difference from another member can be that of their sites.", "r²SCAN+rVV10": 1.29, "HSE06-D3(BJ)": 1.23, "rev-vdW-DF2": 1.18, "RPBE": 0.79, "ωB97M-V on a cluster": 1.26}, {"member": "Y", "note": "Its first exchange was kept to paired silanols, and so may be at another site than that exchange's own record has. It lies at whichever site of one amorphous patch its own search chose, so a difference from another member can be that of their sites.", "r²SCAN+rVV10": 1.69, "HSE06-D3(BJ)": 1.66, "rev-vdW-DF2": 1.56, "RPBE": 0.76, "ωB97M-V on a cluster": 1.7}], "agreement": {"margin": 0.03, "all methods but RPBE and ωB97M-V on a cluster": {"on_each_member's_sign": {"agree": 3, "disagree": 0}, "on_each_pair's_order": {"agree": 3, "disagree": 0}}, "all methods": {"on_each_member's_sign": {"agree": 3, "disagree": 0}, "on_each_pair's_order": {"agree": 1, "disagree": 0, "too_close_to_tell": 2}}, "HSE06-D3(BJ) against r²SCAN+rVV10": {"on_each_member's_sign": {"agree": 3, "disagree": 0}, "on_each_pair's_order": {"agree": 3, "disagree": 0}, "mean_difference": -0.0167, "mean_absolute_difference_as_percent_of_the_mean_size": 3.4, "mean_absolute_difference_in_changes_between_members_as_percent_of_their_mean_size": 11.9}, "rev-vdW-DF2 against r²SCAN+rVV10": {"on_each_member's_sign": {"agree": 3, "disagree": 0}, "on_each_pair's_order": {"agree": 3, "disagree": 0}, "mean_difference": -0.103, "mean_absolute_difference_as_percent_of_the_mean_size": 8.1, "mean_absolute_difference_in_changes_between_members_as_percent_of_their_mean_size": 7.1}, "RPBE against r²SCAN+rVV10": {"on_each_member's_sign": {"agree": 3, "disagree": 0}, "on_each_pair's_order": {"agree": 1, "disagree": 0, "too_close_to_tell": 2}, "mean_difference": -0.517, "mean_absolute_difference_as_percent_of_the_mean_size": 40.5, "mean_absolute_difference_in_changes_between_members_as_percent_of_their_mean_size": 96.4}, "ωB97M-V on a cluster against r²SCAN+rVV10": {"on_each_member's_sign": {"agree": 2, "disagree": 0}, "on_each_pair's_order": {"agree": 1, "disagree": 0}, "mean_difference": -0.01, "mean_absolute_difference_as_percent_of_the_mean_size": 1.3, "mean_absolute_difference_in_changes_between_members_as_percent_of_their_mean_size": 10.0}}}, {"quantity": "the reaction energy, in eV", "methods_and_checks": [{"for": ["La"], "about": "Plane-wave PAW DFT on slabs in VASP 6.6.1, with no zero-point terms. A learned potential proposed the structures, r²SCAN+rVV10 converged them, and any other method is a single point on those. This sort of step missed our check against measurements. Against 4 measured apparent activation energies, of silanes with silica's OH and of water with Al–CH₃, with zero-point terms added, r²SCAN+rVV10 was off by 0.27 eV on average (31% of their mean size), and too low in 2. On the same structures the error was 0.26 eV (30%) in HSE06-D3(BJ), 0.28 eV (33%) in rev-vdW-DF2, 0.48 eV (56%) in RPBE. Of 5 differences over 0.3 eV between those cases, r²SCAN+rVV10 had the right sign in 3, and was off by 0.45 eV (55%) on average. One reference was measured in supercritical CO₂, and one is our slope through two measured rates. No barrier of a metal precursor, or on a nitride, was checked. As a rough test of energies, one molecule's ligand exchanges in r²SCAN+rVV10 released this share of a whole cycle's measured heat, which includes the film's condensation: 72% for Al₂O₃. These checks, and any counts of repeated searches, are from calculations in our DFT code, another code. On our DFT code's structures for 81 cases, VASP's barriers and energies differed from that code's by a mean 0.016 eV in r²SCAN+rVV10 (1.4% of their mean size), by 0.009 eV or less in HSE06-D3(BJ) and RPBE (under 1%), and by 0.031 eV in rev-vdW-DF2 (3%). In the 38 quickest of 64 cases that were repeated whole, r²SCAN+rVV10's values differed by a median 0.013 eV (1%). But three of those searches ended with another path or site, and had values up to fourfold, or 1.5 eV, apart. RPBE has no dispersion term, so can put a state that dispersion binds, as it does a large adsorbed molecule, far too high. The methods' agreement is therefore also counted without it."}, {"for": ["Sc", "Y"], "about": "Plane-wave PAW DFT on slabs in VASP 6.6.1, with no zero-point terms. A learned potential proposed the structures, r²SCAN+rVV10 converged them, and any other method is a single point on those. This sort of step missed our check against measurements. Against 4 measured apparent activation energies, of silanes with silica's OH and of water with Al–CH₃, with zero-point terms added, r²SCAN+rVV10 was off by 0.27 eV on average (31% of their mean size), and too low in 2. On the same structures the error was 0.26 eV (30%) in HSE06-D3(BJ), 0.28 eV (33%) in rev-vdW-DF2, 0.48 eV (56%) in RPBE. Of 5 differences over 0.3 eV between those cases, r²SCAN+rVV10 had the right sign in 3, and was off by 0.45 eV (55%) on average. One reference was measured in supercritical CO₂, and one is our slope through two measured rates. No barrier of a metal precursor, or on a nitride, was checked. As a rough test of energies, one molecule's ligand exchanges in r²SCAN+rVV10 released this share of a whole cycle's measured heat, which includes the film's condensation: 72% for Al₂O₃. These checks, and any counts of repeated searches, are from calculations in our DFT code, another code. On our DFT code's structures for 81 cases, VASP's barriers and energies differed from that code's by a mean 0.016 eV in r²SCAN+rVV10 (1.4% of their mean size), by 0.009 eV or less in HSE06-D3(BJ) and RPBE (under 1%), and by 0.031 eV in rev-vdW-DF2 (3%). In the 38 quickest of 64 cases that were repeated whole, r²SCAN+rVV10's values differed by a median 0.013 eV (1%). But three of those searches ended with another path or site, and had values up to fourfold, or 1.5 eV, apart. RPBE has no dispersion term, so can put a state that dispersion binds, as it does a large adsorbed molecule, far too high. The methods' agreement is therefore also counted without it. A value “on a cluster” is a hybrid's on the slab, corrected to the named method on a cluster that is cut from it, and so isn't independent of that hybrid's."}], "members": [{"member": "La", "note": "Its own record lists a doubt. Its first exchange was kept to paired silanols, and so may be at another site than that exchange's own record has. Its path starts with a bond already parted, so its barrier may be only a later part's. It lies at whichever site of one amorphous patch its own search chose, so a difference from another member can be that of their sites.", "r²SCAN+rVV10": 0.84, "HSE06-D3(BJ)": 0.89, "rev-vdW-DF2": 0.73, "RPBE": -0.23}, {"member": "Sc", "note": "In RPBE another of its products lies lower. Its first exchange was kept to paired silanols, and so may be at another site than that exchange's own record has. It lies at whichever site of one amorphous patch its own search chose, so a difference from another member can be that of their sites.", "r²SCAN+rVV10": 1.03, "HSE06-D3(BJ)": 0.99, "rev-vdW-DF2": 0.9, "RPBE": 0.65}, {"member": "Y", "note": "Its first exchange was kept to paired silanols, and so may be at another site than that exchange's own record has. It lies at whichever site of one amorphous patch its own search chose, so a difference from another member can be that of their sites.", "r²SCAN+rVV10": 1.23, "HSE06-D3(BJ)": 1.39, "rev-vdW-DF2": 1.21, "RPBE": 0.68}], "agreement": {"margin": 0.03, "all methods but RPBE": {"on_each_member's_sign": {"agree": 3, "disagree": 0}, "on_each_pair's_order": {"agree": 3, "disagree": 0}}, "all methods": {"on_each_member's_sign": {"agree": 2, "disagree": 1}, "on_each_pair's_order": {"agree": 2, "disagree": 0, "too_close_to_tell": 1}}, "HSE06-D3(BJ) against r²SCAN+rVV10": {"on_each_member's_sign": {"agree": 3, "disagree": 0}, "on_each_pair's_order": {"agree": 3, "disagree": 0}, "mean_difference": 0.0567, "mean_absolute_difference_as_percent_of_the_mean_size": 8.1, "mean_absolute_difference_in_changes_between_members_as_percent_of_their_mean_size": 51.3}, "rev-vdW-DF2 against r²SCAN+rVV10": {"on_each_member's_sign": {"agree": 3, "disagree": 0}, "on_each_pair's_order": {"agree": 3, "disagree": 0}, "mean_difference": -0.0867, "mean_absolute_difference_as_percent_of_the_mean_size": 8.4, "mean_absolute_difference_in_changes_between_members_as_percent_of_their_mean_size": 28.2}, "RPBE against r²SCAN+rVV10": {"on_each_member's_sign": {"agree": 2, "disagree": 1}, "on_each_pair's_order": {"agree": 2, "disagree": 0, "too_close_to_tell": 1}, "mean_difference": -0.667, "mean_absolute_difference_as_percent_of_the_mean_size": 64.5, "mean_absolute_difference_in_changes_between_members_as_percent_of_their_mean_size": 176.9}}}]}